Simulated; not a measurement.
{"series": "Ions by the loss of Cl from MHFCl, in the gas", "what_changes": "the central atom, M", "about": "These values are gathered from the members' own records, and the series may have further members that aren't given here. A pair of members is compared in the methods that have both. The methods disagree on it if two put it in opposite orders, each by more than any stated margin, and it's otherwise too close to tell if one is within that margin. Signs are counted likewise. A percentage is null where the mean size is within the margin. Agreement between methods doesn't show that they're right.", "quantities": [{"quantity": "the threshold at 0 K of dissociative attachment, with the electron on what is lost, in eV", "methods_and_checks": ["A threshold is the least energy that an electron has to bring for the parts at rest, with no barrier or resonance calculated, and a negative one means that the step gives out energy. Single points in PySCF, in a triple-zeta basis with diffuse functions (quadruple zeta for CCSD(T)), on ωB97X-D3(BJ) structures, with a shared spin–orbit shift and, unless the value is vertical, zero-point energy. A member may never have been made. Each ion has the lowest form that any start reached. Other isomers weren't searched for, and may lie lower. Thresholds of attachment aren't checked against measurements."], "members": [{"member": "e⁻ + BHFCl → BHF + Cl⁻", "ωB97M-V": 1.8, "PBE0-D3(BJ)": 1.74, "r²SCAN-D4": 1.65, "B2GP-PLYP-D3(BJ)": 1.72, "CCSD(T)": 1.76}, {"member": "e⁻ + AlHFCl → AlHF + Cl⁻", "ωB97M-V": 1.57, "PBE0-D3(BJ)": 1.44, "r²SCAN-D4": 1.44, "B2GP-PLYP-D3(BJ)": 1.53, "CCSD(T)": 1.58}, {"member": "e⁻ + GaHFCl → GaHF + Cl⁻", "ωB97M-V": 0.74, "PBE0-D3(BJ)": 0.76, "r²SCAN-D4": 0.72, "B2GP-PLYP-D3(BJ)": 0.81, "CCSD(T)": 0.85}, {"member": "e⁻ + InHFCl → InHF + Cl⁻", "ωB97M-V": 0.35, "PBE0-D3(BJ)": 0.32, "r²SCAN-D4": 0.27, "B2GP-PLYP-D3(BJ)": 0.34, "CCSD(T)": 0.38}, {"member": "e⁻ + CHFCl → CHF + Cl⁻", "ωB97M-V": -0.16, "PBE0-D3(BJ)": 0.28, "r²SCAN-D4": 0.2, "B2GP-PLYP-D3(BJ)": -0.02, "CCSD(T)": -0.17}, {"member": "e⁻ + SiHFCl → SiHF + Cl⁻", "ωB97M-V": -0.32, "PBE0-D3(BJ)": 0.05, "r²SCAN-D4": 0.18, "B2GP-PLYP-D3(BJ)": -0.11, "CCSD(T)": -0.2}, {"member": "e⁻ + GeHFCl → GeHF + Cl⁻", "ωB97M-V": -1.07, "PBE0-D3(BJ)": -0.84, "r²SCAN-D4": -0.76, "B2GP-PLYP-D3(BJ)": -0.95, "CCSD(T)": -1.02}], "agreement": {"margin": 0.05, "all methods": {"on_each_member's_sign": {"agree": 5, "disagree": 2}, "on_each_pair's_order": {"agree": 19, "disagree": 0, "too_close_to_tell": 2}}, "PBE0-D3(BJ) against ωB97M-V": {"on_each_member's_sign": {"agree": 5, "disagree": 1, "too_close_to_tell": 1}, "on_each_pair's_order": {"agree": 20, "disagree": 0, "too_close_to_tell": 1}, "mean_difference": 0.12, "mean_absolute_difference_as_percent_of_the_mean_size": 21.3, "mean_absolute_difference_in_changes_between_members_as_percent_of_their_mean_size": 21.3}, "r²SCAN-D4 against ωB97M-V": {"on_each_member's_sign": {"agree": 5, "disagree": 2}, "on_each_pair's_order": {"agree": 20, "disagree": 0, "too_close_to_tell": 1}, "mean_difference": 0.113, "mean_absolute_difference_as_percent_of_the_mean_size": 25.8, "mean_absolute_difference_in_changes_between_members_as_percent_of_their_mean_size": 25.0}, "B2GP-PLYP-D3(BJ) against ωB97M-V": {"on_each_member's_sign": {"agree": 6, "disagree": 0, "too_close_to_tell": 1}, "on_each_pair's_order": {"agree": 21, "disagree": 0}, "mean_difference": 0.0586, "mean_absolute_difference_as_percent_of_the_mean_size": 11.1, "mean_absolute_difference_in_changes_between_members_as_percent_of_their_mean_size": 10.2}, "CCSD(T) against ωB97M-V": {"on_each_member's_sign": {"agree": 7, "disagree": 0}, "on_each_pair's_order": {"agree": 20, "disagree": 0, "too_close_to_tell": 1}, "mean_difference": 0.0386, "mean_absolute_difference_as_percent_of_the_mean_size": 6.2, "mean_absolute_difference_in_changes_between_members_as_percent_of_their_mean_size": 5.7}}}, {"quantity": "the threshold at 0 K of dissociative ionisation, in eV", "methods_and_checks": ["A threshold is the least energy that an electron has to bring for the parts at rest, with no barrier or resonance calculated, and a negative one means that the step gives out energy. Single points in PySCF, in a triple-zeta basis with diffuse functions (quadruple zeta for CCSD(T)), on ωB97X-D3(BJ) structures, with a shared spin–orbit shift and, unless the value is vertical, zero-point energy. A member may never have been made. Each ion has the lowest form that any start reached. Other isomers weren't searched for, and may lie lower. The check that follows covers only the members that are marked as within it. On 16 measured thresholds of dissociative ionisation (of halomethanes, three hydrides and three carbonyls), ωB97M-V is off by a mean of 0.25 eV (2.1%), which passes the limit of 3% that was set beforehand, as do its trends."], "members": [{"member": "e⁻ + BHFCl → BHF⁺ + Cl + 2 e⁻", "ωB97M-V": 13.21, "PBE0-D3(BJ)": 13.36, "r²SCAN-D4": 13.38, "B2GP-PLYP-D3(BJ)": 13.16, "CCSD(T)": 13.19}, {"member": "e⁻ + AlHFCl → AlHF⁺ + Cl + 2 e⁻", "ωB97M-V": 12.78, "PBE0-D3(BJ)": 12.82, "r²SCAN-D4": 12.92, "B2GP-PLYP-D3(BJ)": 12.75, "CCSD(T)": 12.81}, {"member": "e⁻ + GaHFCl → GaHF⁺ + Cl + 2 e⁻", "ωB97M-V": 12.24, "PBE0-D3(BJ)": 12.26, "r²SCAN-D4": 12.38, "B2GP-PLYP-D3(BJ)": 12.23, "CCSD(T)": 12.3}, {"member": "e⁻ + InHFCl → InHF⁺ + Cl + 2 e⁻", "ωB97M-V": 11.6, "PBE0-D3(BJ)": 11.56, "r²SCAN-D4": 11.64, "B2GP-PLYP-D3(BJ)": 11.55, "CCSD(T)": 11.6}, {"member": "e⁻ + SiHFCl → SiHF⁺ + Cl + 2 e⁻", "ωB97M-V": 12.71, "PBE0-D3(BJ)": 12.89, "r²SCAN-D4": 12.96, "B2GP-PLYP-D3(BJ)": 12.72, "CCSD(T)": 12.81}, {"member": "e⁻ + GeHFCl → GeHF⁺ + Cl + 2 e⁻", "ωB97M-V": 12.25, "PBE0-D3(BJ)": 12.34, "r²SCAN-D4": 12.43, "B2GP-PLYP-D3(BJ)": 12.24, "CCSD(T)": 12.31}], "agreement": {"margin": 0.05, "all methods": {"on_each_member's_sign": {"agree": 6, "disagree": 0}, "on_each_pair's_order": {"agree": 13, "disagree": 1, "too_close_to_tell": 1}}, "PBE0-D3(BJ) against ωB97M-V": {"on_each_member's_sign": {"agree": 6, "disagree": 0}, "on_each_pair's_order": {"agree": 13, "disagree": 1, "too_close_to_tell": 1}, "mean_difference": 0.0733, "mean_absolute_difference_as_percent_of_the_mean_size": 0.7, "mean_absolute_difference_in_changes_between_members_as_percent_of_their_mean_size": 15.2}, "r²SCAN-D4 against ωB97M-V": {"on_each_member's_sign": {"agree": 6, "disagree": 0}, "on_each_pair's_order": {"agree": 13, "disagree": 0, "too_close_to_tell": 2}, "mean_difference": 0.153, "mean_absolute_difference_as_percent_of_the_mean_size": 1.2, "mean_absolute_difference_in_changes_between_members_as_percent_of_their_mean_size": 11.8}, "B2GP-PLYP-D3(BJ) against ωB97M-V": {"on_each_member's_sign": {"agree": 6, "disagree": 0}, "on_each_pair's_order": {"agree": 13, "disagree": 0, "too_close_to_tell": 2}, "mean_difference": -0.0233, "mean_absolute_difference_as_percent_of_the_mean_size": 0.2, "mean_absolute_difference_in_changes_between_members_as_percent_of_their_mean_size": 4.3}, "CCSD(T) against ωB97M-V": {"on_each_member's_sign": {"agree": 6, "disagree": 0}, "on_each_pair's_order": {"agree": 13, "disagree": 0, "too_close_to_tell": 2}, "mean_difference": 0.0383, "mean_absolute_difference_as_percent_of_the_mean_size": 0.4, "mean_absolute_difference_in_changes_between_members_as_percent_of_their_mean_size": 8.0}}}, {"quantity": "the threshold at 0 K of dissociative attachment, with the electron on what remains, in eV", "methods_and_checks": ["A threshold is the least energy that an electron has to bring for the parts at rest, with no barrier or resonance calculated, and a negative one means that the step gives out energy. Single points in PySCF, in a triple-zeta basis with diffuse functions (quadruple zeta for CCSD(T)), on ωB97X-D3(BJ) structures, with a shared spin–orbit shift and, unless the value is vertical, zero-point energy. A member may never have been made. Each ion has the lowest form that any start reached. Other isomers weren't searched for, and may lie lower. Thresholds of attachment aren't checked against measurements."], "members": [{"member": "e⁻ + BHFCl → BHF⁻ + Cl", "ωB97M-V": 5.0, "PBE0-D3(BJ)": 5.08, "r²SCAN-D4": 5.1, "B2GP-PLYP-D3(BJ)": 5.06, "CCSD(T)": 4.95}, {"member": "e⁻ + AlHFCl → AlHF⁻ + Cl", "ωB97M-V": 3.79, "PBE0-D3(BJ)": 3.73, "r²SCAN-D4": 3.87, "B2GP-PLYP-D3(BJ)": 3.84, "CCSD(T)": 3.76}, {"member": "e⁻ + GaHFCl → GaHF⁻ + Cl", "ωB97M-V": 2.59, "PBE0-D3(BJ)": 2.64, "r²SCAN-D4": 2.69, "B2GP-PLYP-D3(BJ)": 2.68, "CCSD(T)": 2.64}, {"member": "e⁻ + InHFCl → InHF⁻ + Cl", "ωB97M-V": 1.94, "PBE0-D3(BJ)": 1.93, "r²SCAN-D4": 1.97, "B2GP-PLYP-D3(BJ)": 1.88, "CCSD(T)": 1.88}, {"member": "e⁻ + SiHFCl → SiHF⁻ + Cl", "ωB97M-V": 2.65, "PBE0-D3(BJ)": 2.69, "r²SCAN-D4": 2.78, "B2GP-PLYP-D3(BJ)": 2.72, "CCSD(T)": 2.64}, {"member": "e⁻ + GeHFCl → GeHF⁻ + Cl", "ωB97M-V": 1.62, "PBE0-D3(BJ)": 1.66, "r²SCAN-D4": 1.71, "B2GP-PLYP-D3(BJ)": 1.66, "CCSD(T)": 1.59}], "agreement": {"margin": 0.05, "all methods": {"on_each_member's_sign": {"agree": 6, "disagree": 0}, "on_each_pair's_order": {"agree": 14, "disagree": 0, "too_close_to_tell": 1}}, "PBE0-D3(BJ) against ωB97M-V": {"on_each_member's_sign": {"agree": 6, "disagree": 0}, "on_each_pair's_order": {"agree": 14, "disagree": 0, "too_close_to_tell": 1}, "mean_difference": 0.0233, "mean_absolute_difference_as_percent_of_the_mean_size": 1.6, "mean_absolute_difference_in_changes_between_members_as_percent_of_their_mean_size": 3.9}, "r²SCAN-D4 against ωB97M-V": {"on_each_member's_sign": {"agree": 6, "disagree": 0}, "on_each_pair's_order": {"agree": 15, "disagree": 0}, "mean_difference": 0.0883, "mean_absolute_difference_as_percent_of_the_mean_size": 3.0, "mean_absolute_difference_in_changes_between_members_as_percent_of_their_mean_size": 2.5}, "B2GP-PLYP-D3(BJ) against ωB97M-V": {"on_each_member's_sign": {"agree": 6, "disagree": 0}, "on_each_pair's_order": {"agree": 14, "disagree": 0, "too_close_to_tell": 1}, "mean_difference": 0.0417, "mean_absolute_difference_as_percent_of_the_mean_size": 2.1, "mean_absolute_difference_in_changes_between_members_as_percent_of_their_mean_size": 3.8}, "CCSD(T) against ωB97M-V": {"on_each_member's_sign": {"agree": 6, "disagree": 0}, "on_each_pair's_order": {"agree": 14, "disagree": 0, "too_close_to_tell": 1}, "mean_difference": -0.0217, "mean_absolute_difference_as_percent_of_the_mean_size": 1.3, "mean_absolute_difference_in_changes_between_members_as_percent_of_their_mean_size": 3.0}}}]}